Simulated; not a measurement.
{"formula": "Ca2SnTe3", "space_group": "P-3m1", "property": "effective masses", "method": {"name": "r²SCAN+rVV10 without spin–orbit coupling or phonons, as the bare bands' conductivity masses, averaged over each edge's carriers at 300 K", "program": "The DFT code and BoltzTraP2 26.3.1", "known_error": "In our tests against HSE06 with spin–orbit coupling, r²SCAN's mean masses were 8% off for the electrons of 12 semiconductors and 13% off for the holes of nine, which were mostly too light."}, "notes": ["A carrier's mass is the harmonic mean over directions.", "The distance to the next band is the least at one k-point, among the states within 0.1 eV of the edge.", "Spin–orbit coupling on its heavy atoms can change the masses markedly.", "The remaining notes are on the crystal's structure and ground state.", "The gap in r²SCAN+rVV10 is typically 20 to 30% too narrow, by our tests.", "With spin–orbit coupling a gap in r²SCAN+rVV10 is usually too narrow, so it needn't be nearer the real one than the gap without."], "caution": "Some of these results are doubtful; see the notes after them.", "values": {"electron_mass_mₑ": 0.44, "electron_masses_by_direction_mₑ": {"in the ab plane": 0.38, "along c": 0.63}, "electron_density_of_states_mass_mₑ": 1.2, "effective_density_of_conduction_states_at_300_K_per_cm3": 3.2e+19, "conduction_bottom_at": "M", "distance_to_the_next_conduction_band_eV": 0.29, "hole_mass_mₑ": 0.41, "hole_masses_by_direction_mₑ": {"in the ab plane": 0.49, "along c": 0.3}, "hole_density_of_states_mass_mₑ": 0.38, "effective_density_of_valence_states_at_300_K_per_cm3": 5.9e+18, "valence_top_at": "A", "distance_to_the_next_valence_band_eV": 0.85}, "structure": {"cell": {"a": 4.49, "c": 11.07}, "sites": [["Ca", "2d", "1/3", "2/3", 0.335], ["Sn", "1a", 0, 0, 0], ["Te", "1b", 0, 0, 0.5], ["Te", "2d", "1/3", "2/3", 0.8316]], "relaxed_in": "r²SCAN+rVV10", "starting_structure": "a calculated one from the Open Quantum Materials Database"}, "ground_state": {"method": "r²SCAN+rVV10", "program": "dft", "energy_above_hull_meV_per_atom": 35, "magnetic_order": "none"}, "notes_on_the_results": {"notes": ["HSE06 puts the conduction bottom at A, so the electrons' masses may differ from these.", "With spin–orbit coupling the conduction bottom is at A, so the electrons' masses may differ from these.", "The remaining notes are on the crystal's structure and ground state.", "Another structure of this formula, one from Alexandria in space group Immm, lies 7 meV per atom below the crystal."]}, "run_times": {"this_property": ["r²SCAN+rVV10 single point with band energies (6 atoms, 50 k-points, bands at 31 k-points): 9 s on 4 vCPUs (AMD EPYC).", "r²SCAN+rVV10 single point with band energies, 5 runs (6 atoms, 50 k-points): from 7 s (bands at 175 k-points) to 8 s (bands at 320 k-points) on 16 vCPUs (AMD EPYC), summing to 37 s.", "BoltzTraP2, band interpolation and Boltzmann transport (6 atoms, 4 bands, 680 irreducible k-points): 18 s on 4 vCPUs (AMD EPYC).", "Together these used 12 vCPU-minutes."]}}